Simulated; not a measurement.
{"formula": "GeO2", "space_group": "P3_121", "property": "point defect", "of": {"defect": "S on O's site"}, "method": {"name": "DD-RSH-CAM supercell at one k-point, with the atoms relaxed from where r²SCAN left them after a search in PBEsol, and corrected for its size, with r²SCAN's changes of energy in a larger supercell of 162 atoms", "program": "VASP 6.6.1, with our DFT code for the band gap and the permittivities, and pydefect 0.10.1 for the correction", "known_error": "This sort of defect wasn't checked systematically, but donors' levels deeper than 0.1 eV were 0.4 eV from measured ones on average, and anion vacancies' 0.2 eV; those tests had no larger supercell and no relaxation in the hybrid."}, "notes": ["Charges from +4 to −2 were calculated, in a supercell of 72 atoms whose images lie 10.0 Å apart. There, at one mean-value k-point, away from Γ, VASP relaxed 41 defect structures with PBEsol, and then, with r²SCAN, the best at each charge that the defect held. A relaxation stops, often at its first step in the second functional, once it is predicted to gain under 4 meV more in the first or 8 meV in the second, and that gain is counted. One that runs out of steps may have up to 50 meV left. The size correction (after Kumagai and Oba) uses a static permittivity of 5.9 to 6.0 by axis.", "In our tests on nine oxides of Zn, Cd or main-group metals, DD-RSH-CAM's gap was always wider than the measured one, by 0.7 eV on average. So this gap may be too wide, and levels may lie nearer one edge or both than is given.", "The remaining notes are on the crystal's structure and ground state.", "A real form can lie above another if it is made at high pressure or temperature. DFT can also misrank two forms, as r²SCAN puts rutile above anatase, and hcp Co above bcc.", "The gap in r²SCAN is typically 20 to 30% too narrow, by our tests."], "caution": "Some of these results are doubtful; see the notes after them.", "values": {"host_band_gap_eV": 8.56, "stable_charges": [4, 1, 0], "further_charges_may_be_stable": true, "transition_levels": [{"charges": "+4/+1", "above_valence_band_eV": 3.14, "below_conduction_band_eV": 5.42}, {"charges": "+1/0", "above_valence_band_eV": 3.2, "below_conduction_band_eV": 5.36}], "capture_of_a_carrier": {"charge_before": 1, "captures": "electron", "zero_phonon_line_eV": 5.36, "relaxation_energy_eV": 1.09, "mean_phonon_energy_meV": 66, "huang_rhys_factor": 16.7, "classical_barrier_to_nonradiative_capture_eV": 4.15, "emission_peak_if_radiative_eV": 4.26, "emission_width_at_300_K_eV": 0.68}}, "structure": {"cell": {"a": 4.988, "c": 5.676}, "sites": [["Ge", "3a", 0.4511, 0, "1/3"], ["O", "6c", 0.093, 0.6969, 0.4233]], "relaxed_in": "r²SCAN", "starting_structure": "a measured one from the Crystallography Open Database"}, "ground_state": {"method": "r²SCAN", "program": "our DFT code", "energy_above_hull_meV_per_atom": 58, "magnetic_order": "none"}, "notes_on_the_results": {"notes": ["VASP then relaxed the perfect cell and five of the defect's structures in DD-RSH-CAM, on the same lattice. The perfect cell's atoms moved by up to 0.11 Å, which gained 2.65 eV, and the defect's structures were given the same moves beforehand. The valence-band top is the perfect cell's highest level, moved by r²SCAN's step from its k-point to the true top. The gap of 8.56 eV is DD-RSH-CAM's by our DFT code on r²SCAN's structure, plus the 0.63 eV by which relaxing widened it at the cell's k-point. DD-RSH-CAM's share of exact exchange falls from 100% at short range to 34% at long range, which is the inverse of the crystal's electronic permittivity, and is half way between at 0.4 Å.", "With r²SCAN, VASP also relaxed the states that are stable or nearly so in a larger supercell, of 162 atoms whose images lie 14.3 Å apart, and corrected them likewise. That changed their energies by +0.97 eV at +4, +0.29 eV at +3, +0.06 eV at +2, −0.01 eV at +1 and −0.05 eV at 0. DD-RSH-CAM wasn't run in that cell, and its energies at those charges are given the same changes.", "As the Fermi level rises through the gap, the defect's charge goes from +4 to +1, then 0. (+4/+1) lies 3.14 eV above the valence-band top and 5.42 eV below the conduction-band bottom. It takes more than one electron at once, but there the charge +3 lies 0.00 eV higher and +2 lies 0.09 eV higher, so near that a negative U isn't shown. (+1/0) lies 3.20 eV above the valence-band top and 5.36 eV below the conduction-band bottom. No negative state was found to be stable in the gap.", "Counting from the valence-band top, the study from r²SCAN's energies, in HSE06's gap of 5.5 eV, has (+4/+3) at 1.22 eV; (+3/+1) at 1.34 eV; (+1/0) at 1.70 eV. That puts (+4/+3) 4.24 eV, (+3/+1) 4.13 eV and (+1/0) 3.76 eV below HSE06's conduction-band bottom.", "At a charge of 0, it has 2 Ge at 2.13 Å, where O had 2 Ge at 1.71 Å, and lies 0.6 Å off the site. At a charge of +1, with one unpaired electron and 80% of the atoms' spin on one S, it has 2 Ge at 2.25 Å, where O had 2 Ge at 1.71 Å, and lies 0.6 Å off the site. At a charge of +4, it has 2 O at 1.55 to 1.70 Å, where O had 2 Ge at 1.71 Å, and lies 2.6 Å off the site, and 2 Ge atoms have moved 1.4 to 1.6 Å off their sites.", "At a charge of +2 it can rearrange, but the best such structure that was found misses being stable by 0.09 eV where it comes nearest: it has 1 O at 1.57 Å, where O had 2 Ge at 1.71 Å, and lies 0.7 Å off the site, and one Ge atom has moved 1.4 Å off its site.", "The defect's own relaxation in DD-RSH-CAM gained 1.46 eV at +4, 0.63 eV at +3, 0.37 eV at +2, 0.06 eV at +1 and 0.06 eV at 0.", "At a charge of +1 the defect can capture an electron from the conduction-band bottom, which frees 5.36 eV. The atoms then move, by 2.4 amu^½ Å in mass-weighted distance, and give 1.09 eV to phonons, so the emission peaks at 4.26 eV. Of that relaxation, 0.35 eV is the correction for the cell's size, mostly for the ions' polarisation beyond it. The motion and its forces are only those within the cell. By the forces that set off that motion, the phonons' mean energy is 66 meV, and so the Huang–Rhys factor is 17. That makes the band 0.63 eV wide at half its height in the cold, and 0.68 eV at 300 K. The two states' parabolas cross 4.1 eV up, which is the classical barrier to capture without light. Any error in DD-RSH-CAM's gap passes into these energies. Stiff modes rule the phonons' mean energy, so the Huang–Rhys factor is a lower bound. This hybrid's light wasn't checked against measurement.", "At a charge of +4 at least one starting structure didn't settle, or rearranged the whole cell, and is left out.", "No charge more positive than +4 was calculated, though it may reach one, so a level may be missing. At a charge of +4 it has moved so far that it is really an interstitial beside a vacancy. An electron that might trap itself beside it wasn't sought. Only the nearest neighbours are listed, so longer bonds may be left out.", "The remaining notes are on the crystal's structure and ground state.", "The crystal lies 58 meV per atom above another structure of this formula, one from the Materials Project in space group P4_2/mnm."]}, "run_times": {"this_property": ["Our DFT code, r²SCAN DFPT permittivity and Born charges with their ground state (9 atoms, 100 k-points, 100-point k-mesh for the density and further k-points of its own for the field's response): 11 s on 4 vCPUs (AMD EPYC).", "Our DFT code, RPA@r²SCAN dielectric matrix at one q-point with its ground state (9 atoms, 9 k-points, 1,098 empty bands, 150 eV screening cutoff): 22 s on 16 vCPUs (AMD EPYC).", "Our DFT code, DD-RSH-CAM single point (9 atoms, 4×4×4 k-mesh): 15 s on 16 vCPUs (AMD EPYC).", "Our DFT code, DD-RSH-CAM's screened stand-in single point with band energies (9 atoms, 4×4×4 k-mesh, bands at 3 k-points): 26 s on 16 vCPUs (AMD EPYC).", "Our DFT code, r²SCAN single point (9 atoms, 100 k-points): 4 s on 4 vCPUs (AMD EPYC).", "Our DFT code, HSE06 single point with band energies (9 atoms, 4×4×4 k-mesh, bands at 3 k-points): 20 s on 16 vCPUs (AMD EPYC).", "Our DFT code, r²SCAN single point with band energies (9 atoms, 144 k-points, bands at 4 k-points): 5 s on 4 vCPUs (AMD EPYC).", "Our DFT code, r²SCAN DFPT Γ-point phonons, permittivity and Born charges with their ground state (9 atoms, 100 k-points, 100-point k-mesh for the density and further k-points of its own for the field's response): 9 s on 16 vCPUs (AMD EPYC).", "pydefect, finite-size charge corrections, 53 runs: 2 to 3 s each on 4 vCPUs, summing to 2.2 min.", "Its runs, timed or not, include those on the perfect crystal, and the semilocal search for the defect's structures."]}}